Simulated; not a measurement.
{"formula": "KMgP3O9", "space_group": "P-6c2", "property": "point defect", "of": {"defect": "O vacancy", "site": ["O", "12l", 0.0741, 0.4115, 0.12]}, "method": {"name": "r²SCAN supercell at one k-point, searched from several starting structures in PBEsol, corrected for its size, and set against HSE06's band edges", "program": "VASP 6.6.1, with our DFT code for the band edges and the permittivity, and pydefect 0.10.1 for the correction", "known_error": "Seven anion vacancies' levels were 0.6 eV from measured ones on average; formation energies were 0.5 eV off for Schottky and Frenkel pairs, nearly all in halides, and a like calculation of neutral oxygen vacancies was 0.8 eV off."}, "notes": ["The remaining notes are on the crystal's structure and ground state.", "A real form can lie above another if it is made at high pressure or temperature. DFT can also misrank two forms, as r²SCAN puts rutile above anatase, and hcp Co above bcc.", "The gap in r²SCAN is typically 20 to 30% too narrow, by our tests."], "caution": "Some of these results are doubtful; see the notes after them.", "values": {"host_band_gap_eV": 7.01, "stable_charges": [2, 1, 0], "further_charges_may_be_stable": true, "transition_levels": [{"charges": "+2/+1", "above_valence_band_eV": 1.34, "below_conduction_band_eV": 5.67}, {"charges": "+1/0", "above_valence_band_eV": 1.72, "below_conduction_band_eV": 5.3}], "formation_energy_with_fermi_level_at_valence_band_top_eV": {"+2": -1.95, "+1": -0.6, "0": 1.11}, "formation_energy_with_fermi_level_in_mid_gap_eV": 1.11, "growth_for_these_energies": {"favours_the_defect": "most", "chemical_potentials_from_elements_at_0_K_eV": {"O": -3.27}, "in_equilibrium_with": ["elemental P", "solid KPO₃ from the Materials Project", "solid KMg₆(P₃O₁₀)(P₂O₇)₂ from the Materials Project"]}, "opposite_growth": {"chemical_potentials_from_elements_at_0_K_eV": {"O": -1.1}, "in_equilibrium_with": ["O₂ gas at 1000 K and 1 bar"], "adds_to_formation_energy_eV": 2.17}, "unpaired_electrons": {"+2": 0, "+1": 1, "0": 0}, "capture_of_a_carrier": {"charge_before": 1, "captures": "electron", "zero_phonon_line_eV": 5.3, "relaxation_energy_eV": 1.96, "mean_phonon_energy_meV": 85, "huang_rhys_factor": 23.0, "classical_barrier_to_nonradiative_capture_eV": 1.42, "emission_peak_if_radiative_eV": 3.34, "emission_width_at_300_K_eV": 1.0}}, "structure": {"cell": {"a": 6.623, "c": 9.822}, "sites": [["K", "2a", 0, 0, 0], ["Mg", "2c", "1/3", "2/3", 0], ["P", "6k", 0.4416, 0.049, 0.25], ["O", "6k", 0.4275, 0.2839, 0.25], ["O", "12l", 0.0741, 0.4115, 0.12]], "relaxed_in": "r²SCAN", "starting_structure": "a measured one from the Crystallography Open Database"}, "ground_state": {"method": "r²SCAN", "program": "our DFT code", "energy_above_hull_meV_per_atom": 6, "magnetic_order": "none"}, "notes_on_the_results": {"notes": ["Charges from +2 to 0 were calculated, in a supercell of 84 atoms whose images lie 9.8 Å apart. There, at one mean-value k-point, away from Γ, VASP relaxed seven defect structures with PBEsol, and then, with r²SCAN, the best at each charge that the defect held. A relaxation stops, often at its first step in the second functional, once it is predicted to gain under 4 meV more in the first or 8 meV in the second, and that gain is counted. One that runs out of steps may have up to 50 meV left. The size correction (after Kumagai and Oba) uses a static permittivity of 4.9 to 5.3 by axis. Of two sites it is on the one that is lowest at a charge of +2, by 2.02 eV in PBEsol. Its other charges were started only there, and on another site its levels may differ.", "Aligned by the mean electrostatic potential, HSE06's valence-band top lies 0.86 eV below r²SCAN's, and its conduction-band bottom 0.36 eV above r²SCAN's, whose gap is 5.80 eV with the supercell's settings. Unless it is said below, a deep level stays put while those edges move, so its depth changes by that edge's shift.", "At a charge of +2, one O atom nearby moves 2.0 Å, to lie between two empty sites, and then has 1 P at 1.46 Å, while one other O atom moves 1.8 Å towards the site. At a charge of +1, with one unpaired electron and 68% of the atoms' spin on one P and one O, its nearest P (at first 1.49 Å away) moves about 0.15 Å outwards. At a charge of 0, its nearest P (at first 1.49 Å away) moves about 0.2 Å inwards.", "At a charge of +1 the defect can capture an electron from the conduction-band bottom, which frees 5.30 eV. The atoms then move, by 3.5 amu^½ Å in mass-weighted distance, and give 1.96 eV to phonons, so the emission peaks at 3.34 eV. Of that relaxation, 0.44 eV is the correction for the cell's size, mostly for the ions' polarisation beyond it. The motion and its forces are only those within the cell. By the forces that set off that motion, the phonons' mean energy is 85 meV, and so the Huang–Rhys factor is 23. That makes the band 0.96 eV wide at half its height in the cold, and 1.00 eV at 300 K. The two states' parabolas cross 1.4 eV up, which is the classical barrier to capture without light. Any error in HSE06's gap passes into these energies. Stiff modes rule the phonons' mean energy, so the Huang–Rhys factor is a lower bound. The electron is taken from its band's edge, though by this method it first traps itself in this crystal, by 1.30 eV, which would lower the zero-phonon line by as much. In our tests in GaN, this method's emission peaks were 0.15 to 0.9 eV too low.", "No run was made at a negative charge, since the search stops where PBEsol shows no level of the defect's own for more electrons, so such a state isn't ruled out.", "O₂ is taken as no richer than at 1000 K and 1 bar, and all else is at 0 K. With the Fermi level less than 0.97 eV above the valence-band top its energy is below zero, so it would form until it had pushed the Fermi level back.", "Only the nearest neighbours are listed, so longer bonds may be left out. HSE06 often makes so wide a gap too narrow, by a few tenths of an eV or, in the widest, by over 2 eV, so levels may lie further from one edge or both than is given, and one just inside the true gap may be missed. The edges' error also passes into the formation energies of charged states, and of those with a shallow or localised carrier.", "The remaining notes are on the crystal's structure and ground state.", "The crystal lies 6 meV per atom above another structure of this formula, one from our own calculations in space group R3."]}, "run_times": {"this_property": ["Our DFT code, r²SCAN single point (28 atoms, 48 k-points): 18 s on 4 vCPUs (AMD EPYC).", "Our DFT code, HSE06 single point with band energies (28 atoms, 18 k-points, bands at 1 k-point): 48 s on 16 vCPUs (AMD EPYC).", "Our DFT code, r²SCAN single point with band energies (28 atoms, 75 k-points, bands at 4 k-points): 18 s on 4 vCPUs (AMD EPYC).", "Our DFT code, r²SCAN DFPT Γ-point phonons, permittivity and Born charges with their ground state (28 atoms, 48 k-points, further k-points of its own for the field's response): 70 s on 16 vCPUs (AMD EPYC).", "pydefect, finite-size charge corrections, 8 runs: 2 to 4 s each on 4 vCPUs, summing to 22 s.", "Its runs, timed or not, include those on the perfect crystal, and any on an element, but not those behind its hull of competing phases."]}}